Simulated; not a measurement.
{"formula": "Na3GaF6", "space_group": "P2_1/c", "property": "effective masses", "method": {"name": "r²SCAN without spin–orbit coupling or phonons, as the bare bands' conductivity masses, averaged over each edge's carriers at 300 K", "program": "The DFT code and BoltzTraP2 26.3.1", "known_error": "We have no test on bands as narrow as its holes', whose masses depend strongly on the functional, and whose real carriers often hop as small polarons, while in our tests the electrons' masses of 12 semiconductors were 8% off HSE06's."}, "notes": ["A carrier's mass is the harmonic mean over directions.", "The distance to the next band is the least at one k-point, among the states within 0.1 eV of the edge.", "A density-of-states mass gives the effective density of states at 300 K, and can lie under the conductivity mass where a band isn't parabolic.", "Values are capped at 50 mₑ. A heavier mass is only rough, and the interpolation's noise can make it far too light.", "Coordinates of k are in the reciprocal axes of the conventional cell.", "The remaining notes are on the crystal's structure and ground state.", "The gap of a halide in r²SCAN is typically 25 to 35% too narrow, by our tests."], "values": {"electron_mass_mₑ": 0.58, "electron_density_of_states_mass_mₑ": 0.57, "effective_density_of_conduction_states_at_300_K_per_cm3": 1.1e+19, "conduction_bottom_at": "Γ", "distance_to_the_next_conduction_band_eV": 2.03, "hole_mass_mₑ": 37, "hole_masses_by_direction_mₑ": {"at 5° from the normal to the ab plane": 16, "along b": "over 50", "at 5° from a": "over 50"}, "hole_density_of_states_mass_mₑ": 30, "effective_density_of_valence_states_at_300_K_per_cm3": 4.1e+21, "valence_top_at": "zone-boundary point k = (0.5, 0, 0)", "distance_to_the_next_valence_band_eV": 0.0}, "structure": {"cell": {"a": 5.418, "b": 5.68, "c": 9.478, "beta": 124.32}, "sites": [["Na", "2a", 0, 0, 0], ["Na", "4e", 0.2255, 0.0613, 0.7449], ["Ga", "2d", 0.5, 0, 0.5], ["F", "4e", 0.1636, 0.1774, 0.4479], ["F", "4e", 0.2608, 0.7232, 0.4281], ["F", "4e", 0.3928, 0.0547, 0.2745]], "relaxed_in": "r²SCAN", "starting_structure": "a calculated one from the Open Quantum Materials Database"}, "ground_state": {"method": "r²SCAN", "program": "dft", "energy_above_hull_meV_per_atom": 0, "magnetic_order": "none"}, "notes_on_the_results": {"notes": ["Holes, whose edge lies at the zone-boundary point k = (0.5, 0, 0): 15.8 mₑ at 5° from the normal to the ab plane, 100 along b and 120 at 5° from a, with a harmonic mean of 36.8. Their density-of-states mass, with all bands and valleys, is 29.8 mₑ. At the edge's own wavevector, the next band lies 0.01 eV lower. Among the states within 0.1 eV of the edge, that vertical distance falls to zero."]}, "run_times": {"this_property": ["r²SCAN single point with band energies, 5 runs (20 atoms, 36 k-points): from 9 s (bands at 74 k-points) to 25 s (bands at 320 k-points) on 16 vCPUs (AMD EPYC), summing to 74 s.", "BoltzTraP2, band interpolation and Boltzmann transport (20 atoms, 17 bands, 361 irreducible k-points): 9 s on 4 vCPUs (AMD EPYC).", "Together these used 20 vCPU-minutes."]}}